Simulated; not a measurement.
{"formula": "C14H9Cl2N", "space_group": "P-1", "property": "band gap under pressure", "method": {"name": "r²SCAN+rVV10, from cells of slightly less and more volume with the shape and atoms relaxed, at 0 K", "program": "dft", "known_error": "In our tests of r²SCAN on nine mostly stiff crystals without moments, the gap's dE/d ln V was on average 1.0 eV from the measured one and its dE/dP 7 meV per GPa, though a soft crystal's error per GPa can be many times that."}, "notes": ["Its molecules, chains or layers are only weakly bound to one another, so the modulus, and any slope per GPa, is rough.", "The remaining notes are on the crystal's structure and ground state.", "In a crystal of molecules, the gap in r²SCAN+rVV10 was typically 35 to 45% narrower than by G₀W₀ in our tests."], "values": {"gap_slope_with_pressure_meV_per_GPa": -92.6, "gap_slope_with_log_volume_eV": 1.09, "least_direct_gap_slope_with_log_volume_eV": 1.01, "hydrostatic_bulk_modulus_GPa": 11.8}, "structure": {"cell": {"a": 6.801, "b": 8.074, "c": 10.525, "alpha": 78.08, "beta": 76.53, "gamma": 85.67}, "sites": [["C", "2i", 0.0116, 0.1778, 0.3211], ["C", "2i", 0.0451, 0.2487, 0.5317], ["C", "2i", 0.0784, 0.3113, 0.7271], ["C", "2i", 0.0947, 0.1065, 0.208], ["C", "2i", 0.1153, 0.61, 0.2465], ["C", "2i", 0.1308, 0.1775, 0.4156], ["C", "2i", 0.154, 0.6802, 0.4519], ["C", "2i", 0.1886, 0.7504, 0.6579], ["C", "2i", 0.1962, 0.5328, 0.128], ["C", "2i", 0.2297, 0.6087, 0.339], ["C", "2i", 0.2685, 0.682, 0.5488], ["C", "2i", 0.2888, 0.0383, 0.1888], ["C", "2i", 0.3284, 0.1082, 0.3934], ["C", "2i", 0.4065, 0.0394, 0.282], ["H", "2i", 0.003, 0.1066, 0.1363], ["H", "2i", 0.0794, 0.482, 0.0933], ["H", "2i", 0.2761, 0.7511, 0.7316], ["H", "2i", 0.312, 0.4357, 0.1453], ["H", "2i", 0.3503, 0.9822, 0.1022], ["H", "2i", 0.3812, 0.5519, 0.3236], ["H", "2i", 0.4223, 0.6301, 0.5319], ["H", "2i", 0.4168, 0.1095, 0.4662], ["H", "2i", 0.442, 0.017, 0.7323], ["N", "2i", 0.1573, 0.2462, 0.6227], ["Cl", "2i", 0.2292, 0.2986, 0.8434], ["Cl", "2i", 0.3224, 0.6908, 0.9882]], "relaxed_in": "r²SCAN+rVV10", "starting_structure": "a measured one from the Crystallography Open Database"}, "ground_state": {"method": "r²SCAN+rVV10", "program": "dft", "energy_above_hull_meV_per_atom": 222, "band_gap_eV": 2.68, "magnetic_order": "none"}, "notes_on_the_results": {"notes": ["With 2% less and more volume (steps of 0.02 in ln V), and the shape and atoms relaxed, the pressure changes by +0.26 and −0.22 GPa, which is a bulk modulus of 11.8 GPa. Each 1% of volume changes a by 0.24%, b by 0.50% and c by 0.23%, and the angles too.", "The r²SCAN+rVV10 gap changes by −22 meV when squeezed and by +22 meV when stretched, so dE/d ln V is 1.09 eV and dE/dP is −92.6 meV per GPa.", "The least direct gap changes by −20 meV when squeezed and by +20 meV when stretched, so its dE/d ln V is 1.01 eV and its dE/dP is −86.1 meV per GPa.", "The remaining notes are on the crystal's structure and ground state.", "Its volume ends 6% smaller than in the measured structure from which it began. The calculation leaves out thermal and zero-point expansion."]}, "run_times": {"this_property": ["r²SCAN+rVV10 relaxation in a fixed cell, 11 runs (52 atoms, 84 k-points): from 25 s (2 steps) to 3.6 min (8 steps) on 16 vCPUs, summing to 19 min.", "r²SCAN+rVV10 single point with band energies, 3 runs (52 atoms, bands at 38 k-points): from 16 s (24 k-points) to 24 s (18 k-points) on 16 vCPUs (Intel Xeon), summing to 59 s.", "Together these used 5.3 vCPU-hours."]}}